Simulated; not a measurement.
{"formula": "FeCo3", "space_group": "I4/mmm", "property": "orbital make-up of the electronic states", "method": {"name": "r²SCAN, with Löwdin's projections of the states", "program": "our DFT code", "known_error": "In our tests on 61 crystals, our DFT code and VASP agreed within 0.05 eV on a centre and 1 point on a share nine times in ten, but another choice of orbitals often changes a share by 10 to 60% of itself, and typically moves a centre by 0.1 eV, or by 0.3 for an early metal's d and 0.7 for a metal's p."}, "notes": ["Our DFT code projects the states on free atoms' orbitals, made orthogonal by Löwdin's method, and our own script averages over energy, so counts and shares are approximate.", "A shell's centre is the mean energy of the middle 80% of its filled states, over all its element's atoms, and its marks are the means around their 10% and 90% points. Its count includes its share of the bonds, so a formally empty shell has one too.", "Energies are from the Fermi level, and states are counted down to −12 eV. A shell may have gaps between its marks, so its centre is a mean and needn't be a level. Weight in a distant band can pull a mark far out, and the centre too.", "Densities of states are of both spins, and are converged to about 5%, except beside narrow peaks and in dips. Those at the Fermi level are averaged over about 0.1 eV, so beside a steep edge they take in its tail.", "The rest of the states lies in shells that aren't named, such as most elements' outer s, or in no orbital, as between the atoms. Most metals' empty p shells aren't projected on, so their neighbours' counts and shares take in part of that weight.", "The remaining notes are on the crystal's structure and ground state.", "r²SCAN puts the magnetic metals Cr, Fe and Co too low in energy beside many of their compounds, so one that has been made can seem unstable, most of all where that element is among its competing phases.", "r²SCAN can give a metal moments that are too large, or that the real one lacks, and can choose the wrong order."], "caution": "The crystal's structure or ground state is in some doubt; see the notes after the results.", "structure": {"cell": {"a": 3.549, "c": 7.016}, "sites": [["Fe", "2a", 0, 0, 0], ["Co", "2b", 0, 0, 0.5], ["Co", "4d", 0, 0.5, 0.25]], "relaxed_in": "r²SCAN", "starting_structure": "a calculated one from the Alexandria database"}, "values": {"filled_shells": {"Fe 3d": {"electrons_per_atom": 6.7, "centre_eV": -2.9, "lower_mark_eV": -5.1, "upper_mark_eV": -0.9}, "Co 3d": {"electrons_per_atom": 7.8, "centre_eV": -2.74, "lower_mark_eV": -4.9, "upper_mark_eV": -0.9}}, "states_at_the_fermi_level_per_eV_per_atom": 0.61, "mean_states_per_eV_per_atom_in_ranges_from_the_fermi_level": {"−1.5 to 0 eV": 1.14, "−0.3 to 0 eV": 0.75, "0 to 0.3 eV": 0.65, "0 to 1.5 eV": 0.86}, "shares_at_the_fermi_level_percent": {"Co 3d": 66, "Fe 3d": 18, "the rest": 16}, "states_at_the_fermi_level_per_eV_per_atom_of_its_element": {"Fe 3d": 0.43, "Co 3d": 0.54}}, "ground_state": {"method": "r²SCAN", "program": "our DFT code", "energy_above_hull_meV_per_atom": 108, "magnetic_order": "ferromagnetic"}, "notes_on_the_results": {"notes": ["Within 1.5 eV of the Fermi level the density of states, per eV and atom and averaged over about 0.1 eV, is highest (2.19) at the lower end of that range. Within 1.5 eV of the Fermi level it is lowest (0.61) at the Fermi level.", "The remaining notes are on the crystal's structure and ground state.", "Another structure of this formula, one from the Materials Project in space group Pm-3m, lies 11 meV per atom below the crystal."]}, "run_times": {"this_property": ["Our DFT code, r²SCAN single point with density of states (4 atoms, 11×11×11 k-mesh, 21×21×21 k-mesh for the density of states, spin-polarised): 18 s on 16 vCPUs (AMD EPYC)."]}}